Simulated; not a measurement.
{"formula": "CsRbPdCl4", "space_group": "Pmmm", "property": "spin–orbit splittings at the band edges", "method": {"name": "r²SCAN with spin–orbit coupling", "program": "dft", "known_error": "In our tests on 11 semiconductors with no atom heavier than tellurium, r²SCAN's split-off energies were typically 5% under the measured ones (in Carrier and Wei, arXiv:cond-mat/0403409), while its gaps are usually too narrow, and its spin splittings have had only one test against measurement (Sakano et al., arXiv:1205.3005)."}, "notes": ["The bands, and so the gap, were made self-consistent with spin–orbit coupling, with no atom moved.", "The crystal has an inversion, which with time reversal keeps every level twofold, so no band's spins are split.", "Coordinates of k are in the reciprocal axes of the conventional cell.", "The remaining notes are on the crystal's structure and ground state.", "In our tests on compounds of Rh, Ir, Pd, Pt or Au with oxygen or a halogen, the gap in r²SCAN+rVV10 was typically 30 to 50% narrower than HSE06's, which may itself be too wide."], "values": {"r²SCAN_gap_without_the_coupling_eV": 1.92, "r²SCAN_gap_with_the_coupling_eV": 1.84, "valence_top_at": "zone-boundary point k = (0, 0.5, 0.5)", "conduction_bottom_at": "zone-boundary point k = (0, 0.5, 0.5)", "valence_spin_splitting_meV": 0, "valence_spin_splitting_coefficient_α_eV_Å": 0, "conduction_spin_splitting_meV": 0, "conduction_spin_splitting_coefficient_α_eV_Å": 0}, "structure": {"cell": {"a": 4.397, "b": 7.119, "c": 7.533}, "sites": [["Cs", "1a", 0, 0, 0], ["Rb", "1g", 0, 0.5, 0.5], ["Pd", "1d", 0.5, 0, 0.5], ["Cl", "4v", 0.5, 0.2318, 0.2836]], "relaxed_in": "r²SCAN+rVV10", "starting_structure": "a calculated one from the Open Quantum Materials Database"}, "ground_state": {"method": "r²SCAN+rVV10", "program": "dft", "energy_above_hull_meV_per_atom": 9, "magnetic_order": "none"}, "notes_on_the_results": {"notes": ["Without the coupling, the valence edge at the zone-boundary point k = (0, 0.5, 0.5) has three levels within 170 meV. With it, the second pair of levels there lies 129 meV lower than the first, and the third 316 meV lower. The closest fit to one threefold level has a split-off energy of 215 meV. That doesn't count as a value, since the fit misses one of the levels by 26 meV.", "Without the coupling, the conduction edge isn't a threefold level that lies clear of the other bands, so it gets no split-off energy."]}, "run_times": {"this_property": ["r²SCAN single point, 2 runs (7 atoms): 7 s (54 k-points) and 11 s (168 k-points) on 4 vCPUs (Intel Xeon).", "r²SCAN single point with band energies, 2 runs (7 atoms, 54 k-points): 7 s (bands at 4 k-points) and 10 s (bands at 70 k-points) on 4 vCPUs (Intel Xeon).", "r²SCAN+SOC single point with band energies (7 atoms, 54 k-points, with a search for the band edges over many further k-points): 7 s on 16 vCPUs (AMD EPYC).", "Together these used 4.2 vCPU-minutes."]}}